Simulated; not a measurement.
{"formula": "LaAuIn", "space_group": "P-62m", "property": "optical response and colour of a metal", "method": {"name": "r²SCAN", "program": "dft", "known_error": "In our tests on 21 metals, its reflectance near 633 nm missed the measured one by 4 percentage points in the median, but by 19 to 28 in copper, TiN and AuAl₂, and in an earlier test by 38 in VN."}, "notes": ["The spectrum is that of independent particles, without local fields or spin–orbit coupling. The free electrons' damping isn't calculated, but taken as 0.1 eV. The transitions between bands are smeared by 0.1 eV, and their lifetimes, which would smooth peaks and dips, are left out.", "A reflectance is a flat surface's at normal incidence, and the colour is that of its mirror reflection in daylight. They and ε are means over polarisations. The film is free-standing and has that mean ε, and the sunlight is AM1.5G. The sphere is far smaller than the wavelength, and a value for a range is a mean over photon energy.", "r²SCAN puts the filled d bands of Au too high, so any transitions from them begin too low, in a true metal by some tenths of an eV. r²SCAN misplaces the f levels of La, so the transitions from or to them are unreliable.", "The lowest plasmon is taken as the first energy at which ε₁ rises through zero with an ε₂ under 2, or under 5 if that zero is sharp. The strongest peak of energy loss can lie far higher. Over 8 eV ε₁ often grazes zero, so the plasmon can be many eV wide, and another zero could have counted. Its energy hasn't been tested against measurement."], "caution": "The crystal's structure or ground state is in some doubt; see the notes after the results.", "values": {"unscreened_plasma_energy_of_free_electrons_eV": 2.78, "least_unscreened_plasma_energy_over_polarisations_eV": 2.13, "polarisation_of_plasmon_and_onset": "along c", "lowest_plasmon_eV": 12.19, "interband_onset_eV": null, "reflectance_percent": {"450 nm": 53, "550 nm": 59, "633 nm": 60, "650 nm": 59}, "permittivity_at_633_nm": {"ε1": -4.0, "ε2": 26}, "interband_ε2": {"0.5 eV": 22, "0.75 eV": 37, "1 eV": 41, "1.25 eV": 45, "1.5 eV": 27, "2 eV": 24, "3 eV": 11, "5 eV": 7.0}, "plasmonic_quality_−ε1/ε2_at_633_nm": 0.15, "colour_CIELAB": {"L*": 81, "a*": -2, "b*": 5, "C*": 5}, "sunlight_absorbed_by_an_opaque_piece_percent": 42, "daylight_through_a_10_nm_film_percent": 21, "width_of_hyperbolic_range_eV": 0.0, "absorption_of_a_small_sphere_in_water_um2_per_um3": {"400 to 700 nm": 17, "700 to 1350 nm": 4.3}, "mean_interband_ε2_from_800_to_2500_nm": 37}, "structure": {"cell": {"a": 7.854, "c": 4.287}, "sites": [["La", "3f", 0.4137, 0, 0], ["Au", "1a", 0, 0, 0], ["Au", "2d", "1/3", "2/3", 0.5], ["In", "3g", 0.7542, 0, 0.5]], "relaxed_in": "r²SCAN", "starting_structure": "a measured one from the Crystallography Open Database"}, "ground_state": {"method": "r²SCAN", "program": "dft", "energy_above_hull_meV_per_atom": 0, "magnetic_order": "none"}, "notes_on_the_results": {"notes": ["The free electrons' plasma energy is 2.78 eV (2.1 across c and 3.8 along c). The plasmon is given for light polarised along c, where the crystal conducts best. That polarisation's ε₁ first rises through zero at 0.53 eV, but with an ε₂ of 31 that is too damped to count as a plasmon. The lowest zero that is sharp, or has little loss, is the plasmon at 12.19 eV.", "Up to 8 eV, the mean ε₂ of the transitions between bands has local peaks of 47 at 1.2 eV and 4.7 at 7.0 eV. For light polarised along c, the ε₂ of the transitions between bands is already over 1 at 0.3 eV, the lowest energy that is looked at, so no onset is given. A clear window, in which it stays under 1 just above the plasmon, is looked for only where the plasmon lies under 5 eV.", "At 633 nm, by axis, ε is −5.8 + 30i across c and −0.19 + 17i along c. Depending on the polarisation, it reflects 64% across c and 51% along c, a contrast of 12 points by the unrounded values.", "The absorption of a small sphere of it in water has no strong, clear peak between 0.5 and 5 eV, but rises to 77 μm² per μm³ by 5 eV. The sphere's plasmon needs ε₁ near −3.5 and a small ε₂.", "From 2.83 eV to 4.05 eV, ε₁ is negative for one polarisation and positive for another, and that is the widest of several such stretches. But to count as hyperbolic it has to be larger in size than ε₂ in both, and no such range is 0.05 eV wide. Within that stretch it comes nearest at 3.15 eV, where ε is −2.6 + 11i across c and 2.2 + 9.6i along c.", "The remaining notes are on the crystal's structure and ground state.", "Learned potentials relaxed some other structures of this formula and put them higher, and DFT didn't calculate them, so one may still be lower."]}, "run_times": {"this_property": ["r²SCAN single point with independent-particle optics (9 atoms, 360 k-points, 100 empty bands): 23 min on 4 vCPUs (AMD EPYC)."]}}